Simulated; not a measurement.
{"formula": "MgB2", "space_group": "P6/mmm", "property": "pair of antisites", "of": {"defect": "B and Mg on each other's sites", "charge": 0}, "method": {"name": "r²SCAN supercell, relaxed in a fixed cell", "program": "dft", "known_error": "It wasn't checked against measurement; in seven tests a larger cell changed it by up to 0.34 eV, and may change it by more where the two atoms aren't neighbours or leave their sites."}, "notes": ["Two nearby atoms of unlike elements, from among B and Mg, were exchanged in a supercell of 72 atoms that repeats every 9.3 Å, and all atoms were relaxed in the fixed cell."], "values": {"energy_to_exchange_two_nearby_atoms_eV": 5.71}, "structure": {"cell": {"a": 3.068, "c": 3.514}, "sites": [["Mg", "1a", 0, 0, 0], ["B", "2d", "1/3", "2/3", 0.5]], "relaxed_in": "r²SCAN", "starting_structure": "a measured one from the Crystallography Open Database"}, "ground_state": {"method": "r²SCAN", "program": "dft", "energy_above_hull_meV_per_atom": 0, "magnetic_order": "none"}, "notes_on_the_results": {"notes": ["The cheapest pair that stays exchanged is B–Mg (3.95 Å), whose exchange takes 5.71 eV.", "The mean distance to the atoms that were nearest to each site goes from 1.77 to 2.62 Å with Mg on B's site and from 2.49 to 2.43 Å with B on Mg's site. The distances that shorten by 0.4 Å or more, to under 3.6 Å, are 1 B–B from 2.49 to 1.76 Å, 2 B–Mg from 3.07 to 2.42 Å, 2 B–B from 3.07 to 1.90 Å, 1 B–B from 3.54 to 1.90 Å, 6 B–B from 2.49 to 1.94 Å, 1 Mg–Mg from 3.95 to 3.24 Å and 12 more, which may include new bonds. Besides, 2 B and 1 Mg move by 0.9 to 2.0 Å.", "A learned potential (PET-OMat) gave DFT its first guess, and found no other low minimum by pushing the atoms around this pair, leaving aside any in which it goes back. B–Mg (2.49 Å) doesn't count, since on relaxing one of the two atoms goes back to its own site."]}, "run_times": {"this_property": ["The learned potential PET-OMat, relaxations of a supercell with an antisite pair, 2 runs (72 atoms, 1 defect position): 38 to 42 s each on 16 vCPUs.", "r²SCAN relaxation in a fixed cell, 3 runs (72 atoms, 3×3×3 k-mesh): from 2.2 min (6 steps) to 12 min (16 steps) on 16 vCPUs (AMD EPYC), summing to 18 min.", "r²SCAN single point, 2 runs (3 atoms): 1 s (648 k-points) and 6 s (6,144 k-points) on 4 vCPUs (AMD EPYC).", "r²SCAN single point (72 atoms, 256 k-points): 4.8 min on 16 vCPUs (AMD EPYC).", "Together these used 6.3 vCPU-hours.", "Its runs, timed or not, include those on the perfect crystal."]}}